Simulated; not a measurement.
{"formula": "ScPd6Sb2", "space_group": "C2/m", "property": "Bader charges", "method": {"name": "r²SCAN, with Bader's analysis of the density", "program": "our DFT code", "known_error": "In our tests on over 100 crystals, our DFT code's and VASP's mean charges of an element differed by 0.01 e in the median, and by about 0.3 e at most, in perchlorates, where our DFT code's match a calculation with all the electrons."}, "notes": ["Sites are numbered by element in the order of the structure's list, and are given only where an element's atoms differ by 0.05 e or more.", "A Bader charge is not an oxidation state: in a salt it's usually smaller, and in an alloy it also counts how the atoms share the space.", "Our own script averages the atoms' charges, and gives any maximum of the density on a bond between two like atoms of a non-metal or metalloid to those atoms.", "Electrons between the atoms, as in an electride, count as an atom's unless the density has a maximum there.", "The values leave out spin–orbit coupling."], "structure": {"cell": {"a": 9.015, "b": 4.264, "c": 8.274, "beta": 108.09}, "sites": [["Sc", "2a", 0, 0, 0], ["Pd", "4i", 0.0092, 0, 0.3232], ["Pd", "4i", 0.3394, 0, 0.4376], ["Pd", "4i", 0.3477, 0, 0.0945], ["Sb", "4i", 0.3036, 0, 0.7489]], "relaxed_in": "r²SCAN", "starting_structure": "a calculated one from the Alexandria database"}, "values": {"mean_charges_e": {"Sc": 1.61, "Pd": -0.37, "Sb": 0.3}, "charges_of_unlike_sites_e": {"Pd1": -0.34, "Pd2": -0.23, "Pd3": -0.54}, "mean_basin_volumes_Å3": {"Sc": 10.2, "Pd": 17.2, "Sb": 19.0}}, "ground_state": {"method": "r²SCAN", "program": "our DFT code", "energy_above_hull_meV_per_atom": 74, "magnetic_order": "none"}, "run_times": {"this_property": ["Our DFT code, r²SCAN single point with Bader charges (9 atoms, 576 k-points): 14 s on 16 vCPUs (AMD EPYC)."]}}